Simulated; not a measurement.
{"formula": "ScZrMn4", "space_group": "F-43m", "property": "optical response and colour of a metal", "method": {"name": "r²SCAN", "program": "dft", "known_error": "In our tests on 21 metals, its reflectance near 633 nm missed the measured one by 4 percentage points in the median, but by 19 to 28 in copper, TiN and AuAl₂, and in an earlier test by 38 in VN."}, "notes": ["The spectrum is that of independent particles, without local fields or spin–orbit coupling. The free electrons' damping isn't calculated, but taken as 0.1 eV. The transitions between bands are smeared by 0.1 eV, and their lifetimes, which would smooth peaks and dips, are left out.", "A reflectance is a flat surface's at normal incidence, and the colour is that of its mirror reflection in daylight. They and ε are means over polarisations. The film is free-standing and has that mean ε, and the sunlight is AM1.5G. The sphere is far smaller than the wavelength, and a value for a range is a mean over photon energy.", "These are the figures of the magnetic order that is given, and can change much with that order. The plasma energy and colour can be far off if the moments are false. Its magnetic order, with its orbitals, has less symmetry than the structure, and so adds to any difference between polarisations. Domains, or warmth, would average that part out.", "The lowest plasmon is taken as the first energy at which ε₁ rises through zero with an ε₂ under 2, or under 5 if that zero is sharp. The strongest peak of energy loss can lie far higher. Over 8 eV ε₁ often grazes zero, so the plasmon can be many eV wide, and another zero could have counted. Its energy hasn't been tested against measurement.", "The remaining notes are on the crystal's structure and ground state.", "r²SCAN can give a metal moments that are too large, or that the real one lacks, and can choose the wrong order.", "r²SCAN's large moments on Mn made several metals' volumes over 5% too large in our tests."], "caution": "The crystal's structure or ground state is in some doubt; see the notes after the results.", "values": {"unscreened_plasma_energy_of_free_electrons_eV": 2.88, "polarisation_of_plasmon_and_onset": "in the direction in which the crystal conducts best", "lowest_plasmon_eV": 8.01, "interband_onset_eV": null, "reflectance_percent": {"450 nm": 52, "550 nm": 52, "633 nm": 56, "650 nm": 56}, "permittivity_at_633_nm": {"ε1": -1.4, "ε2": 21}, "interband_ε2": {"0.5 eV": 41, "0.75 eV": 42, "1 eV": 48, "1.25 eV": 39, "1.5 eV": 29, "2 eV": 20, "3 eV": 15, "5 eV": 7.6}, "plasmonic_quality_−ε1/ε2_at_633_nm": 0.07, "colour_CIELAB": {"L*": 78, "a*": 3, "b*": 1, "C*": 3}, "sunlight_absorbed_by_an_opaque_piece_percent": 42, "daylight_through_a_10_nm_film_percent": 24, "width_of_hyperbolic_range_eV": null, "absorption_of_a_small_sphere_in_water_um2_per_um3": {"400 to 700 nm": 15, "700 to 1350 nm": 4.4}, "mean_interband_ε2_from_800_to_2500_nm": 41}, "structure": {"cell": {"a": 7.333}, "sites": [["Sc", "4a", 0, 0, 0], ["Zr", "4c", 0.25, 0.25, 0.25], ["Mn", "16e", 0.6251, 0.6251, 0.6251]], "relaxed_in": "r²SCAN", "starting_structure": "a calculated one from the Alexandria database"}, "ground_state": {"method": "r²SCAN", "program": "dft", "energy_above_hull_meV_per_atom": 30, "magnetic_order": "antiferromagnetic"}, "notes_on_the_results": {"notes": ["The free electrons' plasma energy is 2.88 eV (3.1 at 45° from c, 3.1 at 45° from b and 2.5 along a). The plasmon is given for light polarised in the direction in which the crystal conducts best. That polarisation's ε₁ first rises through zero at 0.42 eV, but with an ε₂ of 58 that is too damped to count as a plasmon. The lowest zero that is sharp, or has little loss, is the plasmon at 8.01 eV.", "Up to 8 eV, the mean ε₂ of the transitions between bands has a local peak of 49 at 1.0 eV. For light polarised in the direction in which the crystal conducts best, the ε₂ of the transitions between bands is already over 1 at 0.3 eV, the lowest energy that is looked at, so no onset is given. A clear window, in which it stays under 1 just above the plasmon, is looked for only where the plasmon lies under 5 eV.", "At 633 nm, depending on the polarisation, the reflectance runs from 54 to 57%, a contrast of 3 points.", "The absorption of a small sphere of it in water has no strong, clear peak between 0.5 and 5 eV, but rises to 70 μm² per μm³ by 5 eV. The sphere's plasmon needs ε₁ near −3.5 and a small ε₂.", "From 2.14 eV to 2.85 eV, ε₁ is negative for one polarisation and positive for another, and that is the widest of several such stretches. But to count as hyperbolic it has to be larger in size than ε₂ in both, and no such range is 0.05 eV wide. Within that stretch it comes nearest at 2.76 eV, where ε is −1.8 + 17i at 45° from c and 1.8 + 19i along a.", "The order of its spins splits polarisations that the structure makes alike, so its contrast between polarisations and any hyperbolic range may owe something to that order, and aren't given as values.", "The remaining notes are on the crystal's structure and ground state.", "In its magnetic order, a distortion strains the crystal by up to 2.4%, which is averaged out in the structure that is given."]}, "run_times": {"this_property": ["r²SCAN single point with independent-particle optics (6 atoms, 1,024 k-points, 102 bands, k·p interpolation between the k-points, spin-polarised): 94 s on 16 vCPUs (AMD EPYC)."]}}